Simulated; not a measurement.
{"film": "amorphous In–Ga–Zn oxide (In:Ga:Zn = 3:1:2)", "defect": "an oxygen vacancy", "method": "Plane-wave PAW DFT in VASP 6.6.1, with the potentials In_d, Ga_d_GW, Zn, O and H, at 450 eV, in a periodic amorphous cell of about 72 metal atoms, made self-consistent at the one k-point (¼, ¼, ¼). Each run begins with a rough one in PBEsol, which in a charged cell gives a BRMIX warning, as it starts from neutral atoms. Every run is a single point at a structure that r²SCAN relaxed in our DFT code, in a cell that a learned potential had quenched. A defect's structure is a minimum from a search about one site. It needn't be the lowest there, nor its charge the stable one. The cell has one defect for about 100 O, and a uniform background cancels any charge. Its O are matched to the perfect film's by the least movement, which also names any vacant site, and a distance from the defect is from the nearest of that site and its H. r²SCAN and LAK are meta-GGAs, and HSE06 is a screened hybrid. A quadrupole coupling, as NMR sees it, is C_Q = eQV_zz/h, where V_zz is the largest principal value in size of the electric field gradient at the nucleus, with the atoms at rest and no spin. η is that tensor's asymmetry, from 0 to 1, and near 1 the sign of C_Q means little. Q is 2.85783 for ²H, −25.58 for ¹⁷O, 772 for ¹¹⁵In, 107 for ⁷¹Ga and 122 for ⁶⁷Zn, in mb (Pyykkö, Mol. Phys. 116, 1328, 2018), the last good to 8%. The cores are frozen, so their polarisation is left out. The atoms described are any H, any hydroxyl's O, the nearest metal to any H on metal and, where electrons are trapped, the nearby metal or pair of metals whose spheres gain most s electrons in r²SCAN. Beside an H, those must also match the metals that hold the electrons in our DFT code. If that leaves no O or no metal, the most changed one is added, which is that within 4 Å whose 1s level the defect moves most, up or down. In, Ga and Zn count as bonded to O within 2.65, 2.35 and 2.5 Å, and to H within 2.45, 2.2 and 2.25, and H to O within 1.3.", "film's_making": "The film is modelled by 7 cubic, periodic and stoichiometric cells of 168 atoms, with no surface and no hydrogen of their own. A learned potential cooled each from a melt, at 10 K/ps from 1,900 to 700 K, at no pressure. 1 more of this film's cells was dropped for beginning to crystallise. r²SCAN relaxed the cells to zero pressure, though a cube keeps a shear stress of about 1 GPa, and aged them: it put a vacancy (neutral, and +2) or a proton at each O, or a hydride beside each metal atom, relaxed, undid that and relaxed again, and kept any form that was over 0.04 eV lower with no O–O or metal–metal bond. A wider search can still find lower ones. A sputtered or ALD film isn't made so, and its structure may differ.", "known_errors": "Against PySCF's r²SCAN with all electrons in 11 small molecules, the gradients at In, Ga and Zn were on average 10 to 12% too small with the usual potentials, and 2 to 4% with semicore ones, which free the next s and p shells. With either they were about 4% too small at O, and 3% too large at H. In four cells of amorphous InGaZnO₄, semicore potentials raised In's by 10%, Ga's by 9% and Zn's by 4%. No value here is corrected for that. In five defects' cells with the usual potentials, a cutoff of 600 eV or four k-points moved an element's in r²SCAN by under 1% on average. No larger cell was tried, and no second code has repeated a film.", "lab_check": "Against seven measured couplings of Zn, Ga and O in crystalline oxides and hydroxides, r²SCAN's median miss was 20%, which misses our bar of 15%, LAK's 20% and HSE06's 18%. r²SCAN's were 20 to 26% too small at three Ga, 43% at the one Zn, and up to 17% too large at three O. With semicore potentials, which we tried afterwards, its median miss was 18%. We found none at In or H, or in a film.", "series": "Quadrupole couplings: oxygen vacancies in amorphous In–Ga–Zn oxide (In:Ga:Zn = 3:1:2)", "cell": {"name": "cell 2, site 145", "atoms_with_no_defect": "In36 Ga12 Zn24 O96", "side_Å": 12.87, "film's_density_g/cm³": 6.19}, "charge": "0", "metals_about_the_vacant_site_in_the_perfect_film": "In2Ga", "atoms_within_4_Å_of_the_defect_or_described_below,_by_their_numbers_in_this_cell,_xyz_in_Å": "the vacant site: 0.00 0.00 0.00; In 9: -0.57 -1.43 -0.63; O 133: 0.42 1.82 1.00; In 2: 1.29 0.15 1.95; Ga 46: -0.35 2.24 -0.70; O 141: 3.01 -0.18 0.49; O 73: -2.03 2.26 0.43; Ga 45: -1.19 2.04 2.07; O 149: 1.45 2.42 -1.41; O 81: 1.30 -2.33 -1.72; O 101: -1.41 1.98 -2.21; O 99: -0.55 0.65 3.18; O 146: -2.50 -1.39 -1.84; O 93: -0.51 -0.60 -3.31; O 158: -0.71 -3.31 0.72; Zn 57: 3.09 1.36 -0.85; O 127: 1.54 -1.80 2.65; Zn 68: 1.39 -0.74 -3.23; In 13: 3.19 -1.64 -1.16; O 134: 2.94 0.07 -2.36; Ga 43: -0.63 1.17 -3.66", "about_this_form": ["In r²SCAN this form's highest filled level lies over the conduction edge or within 0.3 eV of it, so in a larger cell the band may take its electrons."], "nuclei": [{"nucleus": "¹⁷O of atom 93", "is": "the most changed O within 4 Å", "neighbours_(and_how_many_O_each_metal_has)": "Ga at 1.81 Å (4 O), Zn at 1.90 Å (5 O), In at 2.23 Å (6 O)", "from_the_defect_Å": 3.4, "in_the_perfect_film": "Ga at 1.84 Å (4 O), Zn at 1.94 Å (5 O), In at 2.33 Å (5 O), In at 2.36 Å (6 O)", "moved_from_there_Å": 0.18, "in_the_perfect_film_in_r²SCAN": {"C_Q_MHz": 3.27, "η": 0.64}, "C_Q_MHz": {"r²SCAN": 4.17, "LAK": 3.97, "HSE06": 4.4}, "η": {"r²SCAN": 0.34, "LAK": 0.33, "HSE06": 0.35}}, {"nucleus": "¹¹⁵In of atom 9", "is": "a metal with a share of the trapped electrons", "neighbours": "O at 2.27, 2.33 and 2.35 Å; nearest metal Zn at 3.32 Å", "from_the_defect_Å": 1.66, "in_the_perfect_film": "O at 2.04, 2.13, 2.17, 2.19 and 2.33 Å; nearest metal Zn at 3.21 Å", "moved_from_there_Å": 0.48, "s_electrons_gained_in_r²SCAN": 0.29, "in_the_perfect_film_in_r²SCAN": {"C_Q_MHz": -110, "η": 0.94}, "C_Q_MHz": {"r²SCAN": 105, "LAK": 109, "HSE06": 111}, "η": {"r²SCAN": 0.66, "LAK": 0.65, "HSE06": 0.71}}], "other_atoms_within_4_Å": {"columns": "the atom (and its neighbours), its distance from the defect in Å, C_Q in MHz in the perfect film in r²SCAN, the same here in r²SCAN, LAK and HSE06, and η here in r²SCAN", "rows": ["O 133 (InGa2, was InGa3) 2.12 1.69 3.58 3.36 3.77 0.82", "In 2 (5 O, was 6 O) 2.35 -143 -268 -266 -285 0.53", "Ga 46 (5 O) 2.38 12.5 20.2 20.5 20.9 0.77", "O 141 (In3Zn) 3.05 -2.75 -2.56 -2.40 -2.78 0.28", "O 73 (Ga2Zn2) 3.07 -3.34 -3.14 -3.00 -3.25 0.65", "Ga 45 (5 O) 3.14 -17.0 -18.9 -19.1 -19.7 0.78", "O 149 (InGa2Zn) 3.15 -3.20 -2.50 -2.37 -2.59 0.58", "O 81 (In3Zn) 3.17 4.10 3.35 3.08 3.50 0.10", "O 101 (Ga2Zn) 3.29 5.50 5.66 5.35 5.83 0.26", "O 99 (In2GaZn) 3.29 2.11 -1.78 -1.69 1.91 0.99", "O 146 (In2Zn2) 3.40 -3.25 -2.08 -1.95 2.17 0.99", "O 158 (In2Ga) 3.46 6.77 6.37 5.93 6.60 0.38", "Zn 57 (5 O) 3.48 22.2 22.7 23.2 22.9 0.65", "O 127 (In3) 3.55 5.97 5.98 5.50 6.31 0.56", "Zn 68 (5 O) 3.59 25.9 23.7 24.2 24.4 0.94", "In 13 (5 O) 3.77 -321 -319 -315 -340 0.70", "O 134 (InZn3) 3.78 3.26 3.03 2.88 3.09 0.42", "Ga 43 (4 O) 3.89 21.4 18.7 18.8 19.5 0.31"]}, "run_times": ["r²SCAN ground state, with core levels and field gradients, in VASP, 2 runs (167 to 168 atoms): 426 to 549 s each on 16 vCPUs (AMD EPYC, Intel Xeon).", "LAK ground state, with core levels and field gradients, in VASP (167 atoms): 684 s on 16 vCPUs (Intel Xeon).", "HSE06 ground state, with core levels and field gradients, in VASP (167 atoms): 3,060 s on 16 vCPUs (AMD EPYC)."]}